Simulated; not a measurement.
{"formula": "PtAu", "space_group": "Cmmm", "property": "relaxed structure and formation energy", "method": {"name": "r²SCAN", "program": "dft", "known_error": "On alloys and other crystals with few anions or none in our tests, it missed measured formation enthalpies by 0.05 eV per atom and volumes by 1.5% on average. Its competing phases and elements may have used any of our builds. Put on one zero, their energies agreed within 0.13 meV per atom in nine of ten, but about one magnetic run in fifty ended in another state."}, "notes": ["A learned potential took the relaxation's first steps, and DFT finished it. No distortion of lower symmetry was looked for, except any that an order of spins or orbitals brings, so the crystal may be unstable against one.", "The values with spin–orbit coupling rest on a further run, with no atom moved. All the others leave it out.", "The hull is built from a list of measured and predicted phases of these elements, in the same method. Most of those were relaxed by a learned potential and then loosely by DFT, which in a few left the potential's cell as it was.", "In our tests the cohesive energies of 22 transition metals missed by 0.4 eV per atom on average, and a compound carries its elements' errors in proportion.", "The states at the Fermi level are averaged over about 0.1 eV.", "The formation energy is relative to fcc Pt and fcc Au."], "values": {"formation_energy_eV_per_atom": 0.037, "energy_above_hull_meV_per_atom": 37, "cohesive_energy_eV_per_atom": 4.51, "band_gap_eV": 0.0, "states_at_fermi_level_per_eV_per_atom": 0.53, "unenhanced_sommerfeld_coefficient_mJ_per_K2_per_mol_of_atoms": 1.24, "density_g_per_cm3": 19.74, "volume_Å3_per_atom": 16.49, "magnetic_order": "none", "formation_energy_with_spin_orbit_eV_per_atom": 0.035, "band_gap_with_spin_orbit_eV": 0.0, "states_at_fermi_level_with_spin_orbit_per_eV_per_atom": 0.54, "dimensions_of_bonding": 3, "is_polar": false, "nearest_neighbours_Å": {"Au–Au": 2.79, "Pt–Pt": 2.79}, "neighbours": {"Pt": "6 Pt (2 at 2.79 and 4 at 2.80 Å) and 4 Au at 2.81 Å", "Au": "6 Au (2 at 2.79 and 4 at 2.80 Å) and 4 Pt at 2.81 Å"}, "lowest_mixture_of_other_formulas": [{"formula": "Au", "share_of_atoms": 0.5}, {"formula": "Pt", "share_of_atoms": 0.5}], "energy_above_that_mixture_meV_per_atom": 37}, "measured": ["Measured on Au0.5Pt0.5 (alloy): band gap 0 eV (metallic, no gap)."], "structure": {"cell": {"a": 2.787, "b": 4.853, "c": 4.878}, "sites": [["Pt", "2a", 0, 0, 0], ["Au", "2c", 0.5, 0, 0.5]], "relaxed_in": "r²SCAN", "before_relaxation": {"source": "a calculated one from the Alexandria database", "space_group": "Cmmm", "cell": {"a": 2.824, "b": 4.862, "c": 4.942}, "sites": [["Pt", "2a", 0, 0, 0], ["Au", "2c", 0.5, 0, 0.5]]}}, "notes_on_the_results": {"notes": ["Another structure of this formula, one from the Materials Project in space group R-3m, lies 13 meV per atom below the crystal. That structure has a formation energy of 0.024 eV per atom and 16.3 Å³ per atom, and is listed with 2 atoms in its primitive cell. On its own mesh of k-points, that structure's gap is zero in r²SCAN.", "No lower state came from starting with parallel spins. The first, coarse run had moments, which died in the relaxation."]}, "run_times": {"relaxation_and_ground_state": ["The learned potential PET-MAD, first guess at the structure, which DFT may not use (2 atoms): 9 s on 4 vCPUs (Intel Xeon).", "r²SCAN single point, 4 runs (2 atoms): from 3 s (256 k-points, spin-polarised) to 7 s (1,792 k-points, spin-polarised, light settings) on 4 vCPUs (AMD EPYC), summing to 20 s.", "r²SCAN relaxation, 3 runs (2 atoms): from 7 s to 10 s (both of those: 2,916 k-points, spin-polarised, 5 steps) on 16 vCPUs, summing to 25 s.", "r²SCAN single point with band energies (2 atoms, 1,372 k-points, bands at 915 k-points): 7 s on 4 vCPUs (AMD EPYC).", "r²SCAN single point with density of states (2 atoms, 5,292 k-points): 12 s on 4 vCPUs (AMD EPYC).", "r²SCAN+SOC single point with density of states (2 atoms, 5,292 k-points): 11 s on 16 vCPUs (AMD EPYC).", "Together these used 13 vCPU-minutes."]}}